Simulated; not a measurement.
{"material": "amorphous Ca₀.₆Sc₀.₄O₁.₂ on GaN", "family": "amorphous insulators on GaN and silicon carbide", "design": {"channel": "GaN", "host": "Ca", "guest": "Sc", "share": 0.4, "nitrogen": 0}, "what": "one periodic stack of amorphous Ca₀.₆Sc₀.₄O₁.₂ and GaN(0001), with two interfaces", "formula": "Ca30Ga120Sc20H18N120O69", "method": "Quenched from the melt with the learned potential PET-MAD, and partly relaxed in r²SCAN with the channel's inner planes held. The barriers use this stack's line-up, HSE06 edges for the channel, and dielectric-dependent PBE0 edges for the vibrating glass. The channel is two mirrored halves, whose backs are capped with hydrogen and face each other across a gap.", "check_against_measurements": {"summary": "Barriers for holes were compared with 18 photoemission values from three groups, mostly of simple oxides on GaN. A change of insulator within one group's values was 0.63 eV off, against 1.03 eV for predicting no change, but among the metal oxides alone it was hardly better than predicting no change. Barriers for electrons failed the same check (1.6 eV off, no better than no change), and oxynitrides, the interface's own dipole and the other properties are unchecked.", "properties": {"barrier for holes": {"bar": "missed, with an error in a change of 0.63 eV, where 0.5 was allowed and predicting no change gives 1.03", "least_change_taken_as_resolved": "0.65 eV"}}, "failed": {"barrier for electrons": "an error in a change of 1.63 eV, against a bar of 0.50 and 1.60 for predicting no change"}}, "known_limit": "Against 12 measured cases on GaN and SiC, ten of this method's conduction edges were within about 0.8 eV, as often high as low. MgO's was about 3 eV too low, and that of an oxide of Al and Ti 1.5 eV too high. So a change in the barrier for electrons between insulators was no better than predicting none.", "caveats": ["By our own rule, a cell is partly crystallised if its cations' strongest Bragg peak is over half a perfect crystal's. Glassy ones have 0.15 to 0.4 of it, and some lie between.", "The hybrid's gaps of these glasses can miss those of real films by about 2 eV either way. Silica's is 9.9 eV against a measured 8.9 (Afanas'ev and Stesmans, 2000), and MgO's barriers on GaN are 2.3 eV for holes and 0.1 for electrons, against a measured 1.2 and 2.8 (Supardan and colleagues, 2019)."], "quench_ps": 13.8, "partly_crystallised": false, "strongest_bragg_peak_of_the_cations": 0.383, "barriers_ev": {"electrons": 0.787, "holes": 1.576}, "r2scan_gap_at_one_k_point_ev": 1.935, "largest_force_left_ev_angstrom": 0.403, "structure_from_learned_potential": {"lattice_angstrom": [[9.567, 5.524, 0.0], [-9.567, 5.524, 0.0], [0.0, 0.0, 48.551]], "sites_fractional": [["Ga", 0.0022, 0.4998, 0.579], ["Ga", 0.1712, 0.8348, 0.5774], ["Ga", 0.0037, 0.0045, 0.5774], ["Ga", 0.1677, 0.3319, 0.5792], ["Ga", 0.3396, 0.6693, 0.5769], ["Ga", 0.3331, 0.167, 0.5789], ["Ga", 0.5055, 0.5032, 0.5786], ["Ga", 0.6701, 0.834, 0.5777], ["Ga", 0.5044, 0.0017, 0.5781], ["Ga", 0.6689, 0.3317, 0.578], ["Ga", 0.8337, 0.6661, 0.5785], ["Ga", 0.8361, 0.1689, 0.5791], ["N", 0.1692, 0.6661, 0.5648], ["N", 0.3379, 0.0028, 0.5649], ["N", 0.1695, 0.1686, 0.5643], ["N", 0.3355, 0.4987, 0.5653], ["N", 0.5052, 0.8365, 0.5642], ["N", 0.5019, 0.3337, 0.5655], ["N", 0.6699, 0.6685, 0.5643], ["N", 0.8355, 0.0022, 0.5649], ["N", 0.6701, 0.1671, 0.5645], ["N", 0.8355, 0.5004, 0.5652], ["N", 0.0016, 0.8343, 0.5653], ["N", 0.0025, 0.3338, 0.5653], ["Ga", 0.1666, 0.6662, 0.5246], ["Ga", 0.3343, 0.0008, 0.5247], ["Ga", 0.1674, 0.1673, 0.5245], ["Ga", 0.3334, 0.4992, 0.5249], ["Ga", 0.5009, 0.8341, 0.5243], ["Ga", 0.5001, 0.3332, 0.525], ["Ga", 0.667, 0.6668, 0.5244], ["Ga", 0.8335, 0.0005, 0.5247], ["Ga", 0.6673, 0.1666, 0.5246], ["Ga", 0.8337, 0.5, 0.5249], ["Ga", 1.0, 0.8334, 0.5248], ["Ga", 0.0003, 0.3333, 0.525], ["N", 0.0, 0.5, 0.5112], ["N", 0.1667, 0.8333, 0.5112], ["N", 0.0, 0.0, 0.5112], ["N", 0.1667, 0.3333, 0.5112], ["N", 0.3333, 0.6667, 0.5112], ["N", 0.3333, 0.1667, 0.5112], ["N", 0.5, 0.5, 0.5112], ["N", 0.6667, 0.8333, 0.5112], ["N", 0.5, 0.0, 0.5112], ["N", 0.6667, 0.3333, 0.5112], ["N", 0.8333, 0.6667, 0.5112], ["N", 0.8333, 0.1667, 0.5112], ["Ga", 0.0, 0.5, 0.4709], ["Ga", 0.1667, 0.8333, 0.4709], ["Ga", 0.0, 0.0, 0.4709], ["Ga", 0.1667, 0.3333, 0.4709], ["Ga", 0.3333, 0.6667, 0.4709], ["Ga", 0.3333, 0.1667, 0.4709], ["Ga", 0.5, 0.5, 0.4709], ["Ga", 0.6667, 0.8333, 0.4709], ["Ga", 0.5, 0.0, 0.4709], ["Ga", 0.6667, 0.3333, 0.4709], ["Ga", 0.8333, 0.6667, 0.4709], ["Ga", 0.8333, 0.1667, 0.4709], ["N", 0.1667, 0.6667, 0.4577], ["N", 0.3333, 1.0, 0.4577], ["N", 0.1667, 0.1667, 0.4577], ["N", 0.3333, 0.5, 0.4577], ["N", 0.5, 0.8333, 0.4577], ["N", 0.5, 0.3333, 0.4577], ["N", 0.6667, 0.6667, 0.4577], ["N", 0.8333, 1.0, 0.4577], ["N", 0.6667, 0.1667, 0.4577], ["N", 0.8333, 0.5, 0.4577], ["N", 0.0, 0.8333, 0.4577], ["N", 1.0, 0.3333, 0.4577], ["Ga", 0.1667, 0.6667, 0.4174], ["Ga", 0.3333, 1.0, 0.4174], ["Ga", 0.1667, 0.1667, 0.4174], ["Ga", 0.3333, 0.5, 0.4174], ["Ga", 0.5, 0.8333, 0.4174], ["Ga", 0.5, 0.3333, 0.4174], ["Ga", 0.6667, 0.6667, 0.4174], ["Ga", 0.8333, 1.0, 0.4174], ["Ga", 0.6667, 0.1667, 0.4174], ["Ga", 0.8333, 0.5, 0.4174], ["Ga", 0.0, 0.8333, 0.4174], ["Ga", 1.0, 0.3333, 0.4174], ["N", 0.0, 0.5, 0.4042], ["N", 0.1667, 0.8333, 0.4042], ["N", 0.0, 0.0, 0.4042], ["N", 0.1667, 0.3333, 0.4042], ["N", 0.3333, 0.6667, 0.4042], ["N", 0.3333, 0.1667, 0.4042], ["N", 0.5, 0.5, 0.4042], ["N", 0.6667, 0.8333, 0.4042], ["N", 0.5, 0.0, 0.4042], ["N", 0.6667, 0.3333, 0.4042], ["N", 0.8333, 0.6667, 0.4042], ["N", 0.8333, 0.1667, 0.4042], ["Ga", 0.0, 0.5, 0.3639], ["Ga", 0.1667, 0.8333, 0.3639], ["Ga", 0.0, 0.0, 0.3639], ["Ga", 0.1667, 0.3333, 0.3639], ["Ga", 0.3333, 0.6667, 0.3639], ["Ga", 0.3333, 0.1667, 0.3639], ["Ga", 0.5, 0.5, 0.3639], ["Ga", 0.6667, 0.8333, 0.3639], ["Ga", 0.5, 0.0, 0.3639], ["Ga", 0.6667, 0.3333, 0.3639], ["Ga", 0.8333, 0.6667, 0.3639], ["Ga", 0.8333, 0.1667, 0.3639], ["N", 0.1667, 0.6667, 0.3507], ["N", 0.3333, 1.0, 0.3507], ["N", 0.1667, 0.1667, 0.3507], ["N", 0.3333, 0.5, 0.3507], ["N", 0.5, 0.8333, 0.3507], ["N", 0.5, 0.3333, 0.3507], ["N", 0.6667, 0.6667, 0.3507], ["N", 0.8333, 1.0, 0.3507], ["N", 0.6667, 0.1667, 0.3507], ["N", 0.8333, 0.5, 0.3507], ["N", 0.0, 0.8333, 0.3507], ["N", 1.0, 0.3333, 0.3507], ["H", 0.3333, 1.0, 0.3297], ["H", 0.1667, 0.1667, 0.3297], ["H", 0.3333, 0.5, 0.3297], ["H", 0.5, 0.8333, 0.3297], ["H", 0.6667, 0.6667, 0.3297], ["H", 0.6667, 0.1667, 0.3297], ["H", 0.8333, 0.5, 0.3297], ["H", 0.0, 0.8333, 0.3297], ["H", 1.0, 0.3333, 0.3297], ["Ga", 0.0006, 0.4995, 0.0015], ["Ga", 0.1661, 0.831, 0.0076], ["Ga", 0.9991, 0.9985, 0.9977], ["Ga", 0.1701, 0.335, 0.0], ["Ga", 0.3377, 0.6673, 0.9978], ["Ga", 0.3348, 0.1687, 0.0068], ["Ga", 0.5035, 0.5012, 0.9975], ["Ga", 0.6664, 0.8299, 0.9989], ["Ga", 0.504, 0.9983, 0.9985], ["Ga", 0.6688, 0.333, 0.9983], ["Ga", 0.8345, 0.666, 0.9982], ["Ga", 0.8317, 0.1626, 0.0019], ["N", 0.1711, 0.6668, 0.0136], ["N", 0.3354, 0.9999, 0.0129], ["N", 0.1654, 0.1644, 0.013], ["N", 0.3365, 0.501, 0.0127], ["N", 0.5014, 0.8326, 0.0131], ["N", 0.5021, 0.3342, 0.0131], ["N", 0.6689, 0.6655, 0.0127], ["N", 0.8339, 0.996, 0.0134], ["N", 0.6652, 0.1653, 0.0134], ["N", 0.8336, 0.5004, 0.0134], ["N", 0.0009, 0.8342, 0.0133], ["N", 0.0011, 0.3311, 0.0139], ["Ga", 0.1678, 0.6644, 0.0543], ["Ga", 0.3357, 0.0003, 0.0548], ["Ga", 0.1642, 0.1663, 0.0539], ["Ga", 0.3346, 0.5007, 0.0527], ["Ga", 0.5006, 0.8329, 0.0529], ["Ga", 0.503, 0.3365, 0.0537], ["Ga", 0.6668, 0.6668, 0.0527], ["Ga", 0.8326, 0.9987, 0.0532], ["Ga", 0.6666, 0.1669, 0.0532], ["Ga", 0.833, 0.5003, 0.0531], ["Ga", 0.9973, 0.8332, 0.0539], ["Ga", 0.0001, 0.3327, 0.0537], ["N", 0.0, 0.5, 0.0667], ["N", 0.1667, 0.8333, 0.0667], ["N", 0.0, 0.0, 0.0667], ["N", 0.1667, 0.3333, 0.0667], ["N", 0.3333, 0.6667, 0.0667], ["N", 0.3333, 0.1667, 0.0667], ["N", 0.5, 0.5, 0.0667], ["N", 0.6667, 0.8333, 0.0667], ["N", 0.5, 0.0, 0.0667], ["N", 0.6667, 0.3333, 0.0667], ["N", 0.8333, 0.6667, 0.0667], ["N", 0.8333, 0.1667, 0.0667], ["Ga", 0.0, 0.5, 0.107], ["Ga", 0.1667, 0.8333, 0.107], ["Ga", 0.0, 0.0, 0.107], ["Ga", 0.1667, 0.3333, 0.107], ["Ga", 0.3333, 0.6667, 0.107], ["Ga", 0.3333, 0.1667, 0.107], ["Ga", 0.5, 0.5, 0.107], ["Ga", 0.6667, 0.8333, 0.107], ["Ga", 0.5, 0.0, 0.107], ["Ga", 0.6667, 0.3333, 0.107], ["Ga", 0.8333, 0.6667, 0.107], ["Ga", 0.8333, 0.1667, 0.107], ["N", 0.1667, 0.6667, 0.1202], ["N", 0.3333, 1.0, 0.1202], ["N", 0.1667, 0.1667, 0.1202], ["N", 0.3333, 0.5, 0.1202], ["N", 0.5, 0.8333, 0.1202], ["N", 0.5, 0.3333, 0.1202], ["N", 0.6667, 0.6667, 0.1202], ["N", 0.8333, 1.0, 0.1202], ["N", 0.6667, 0.1667, 0.1202], ["N", 0.8333, 0.5, 0.1202], ["N", 0.0, 0.8333, 0.1202], ["N", 1.0, 0.3333, 0.1202], ["Ga", 0.1667, 0.6667, 0.1605], ["Ga", 0.3333, 1.0, 0.1605], ["Ga", 0.1667, 0.1667, 0.1605], ["Ga", 0.3333, 0.5, 0.1605], ["Ga", 0.5, 0.8333, 0.1605], ["Ga", 0.5, 0.3333, 0.1605], ["Ga", 0.6667, 0.6667, 0.1605], ["Ga", 0.8333, 1.0, 0.1605], ["Ga", 0.6667, 0.1667, 0.1605], ["Ga", 0.8333, 0.5, 0.1605], ["Ga", 0.0, 0.8333, 0.1605], ["Ga", 1.0, 0.3333, 0.1605], ["N", 0.0, 0.5, 0.1737], ["N", 0.1667, 0.8333, 0.1737], ["N", 0.0, 0.0, 0.1737], ["N", 0.1667, 0.3333, 0.1737], ["N", 0.3333, 0.6667, 0.1737], ["N", 0.3333, 0.1667, 0.1737], ["N", 0.5, 0.5, 0.1737], ["N", 0.6667, 0.8333, 0.1737], ["N", 0.5, 0.0, 0.1737], ["N", 0.6667, 0.3333, 0.1737], ["N", 0.8333, 0.6667, 0.1737], ["N", 0.8333, 0.1667, 0.1737], ["Ga", 0.0, 0.5, 0.214], ["Ga", 0.1667, 0.8333, 0.214], ["Ga", 0.0, 0.0, 0.214], ["Ga", 0.1667, 0.3333, 0.214], ["Ga", 0.3333, 0.6667, 0.214], ["Ga", 0.3333, 0.1667, 0.214], ["Ga", 0.5, 0.5, 0.214], ["Ga", 0.6667, 0.8333, 0.214], ["Ga", 0.5, 0.0, 0.214], ["Ga", 0.6667, 0.3333, 0.214], ["Ga", 0.8333, 0.6667, 0.214], ["Ga", 0.8333, 0.1667, 0.214], ["N", 0.1667, 0.6667, 0.2272], ["N", 0.3333, 1.0, 0.2272], ["N", 0.1667, 0.1667, 0.2272], ["N", 0.3333, 0.5, 0.2272], ["N", 0.5, 0.8333, 0.2272], ["N", 0.5, 0.3333, 0.2272], ["N", 0.6667, 0.6667, 0.2272], ["N", 0.8333, 1.0, 0.2272], ["N", 0.6667, 0.1667, 0.2272], ["N", 0.8333, 0.5, 0.2272], ["N", 0.0, 0.8333, 0.2272], ["N", 1.0, 0.3333, 0.2272], ["H", 0.3333, 1.0, 0.2482], ["H", 0.1667, 0.1667, 0.2482], ["H", 0.3333, 0.5, 0.2482], ["H", 0.5, 0.8333, 0.2482], ["H", 0.6667, 0.6667, 0.2482], ["H", 0.6667, 0.1667, 0.2482], ["H", 0.8333, 0.5, 0.2482], ["H", 0.0, 0.8333, 0.2482], ["H", 1.0, 0.3333, 0.2482], ["O", 0.2204, 0.2207, 0.7821], ["Ca", 0.1877, 0.6712, 0.6365], ["Ca", 0.707, 0.844, 0.7504], ["Sc", 0.9067, 0.1479, 0.8171], ["Ca", 0.0135, 0.343, 0.6464], ["O", 0.5169, 0.0031, 0.6165], ["O", 0.5173, 0.3606, 0.7252], ["O", 0.1723, 0.0167, 0.73], ["Sc", 0.0345, 0.0304, 0.8765], ["O", 0.5079, 0.7888, 0.8509], ["O", 0.1659, 0.3231, 0.6173], ["Ca", 0.8128, 0.1352, 0.6958], ["O", 0.8856, 0.3277, 0.9168], ["O", 0.8813, 0.0153, 0.8483], ["Sc", 0.9489, 0.6644, 0.8675], ["Ca", 0.5037, 0.3344, 0.6397], ["Ca", 0.4486, 0.3671, 0.7671], ["O", 0.672, 0.5161, 0.6687], ["O", 0.5182, 0.1752, 0.6691], ["Sc", 0.2436, 0.0943, 0.8093], ["O", 0.5047, 0.6976, 0.722], ["O", 0.5116, 0.5027, 0.9605], ["O", 0.6709, 0.3312, 0.9616], ["O", 0.3675, 0.8467, 0.9026], ["O", 0.1011, 0.216, 0.8918], ["Ca", 0.8779, 0.8518, 0.814], ["O", 0.2637, 0.7261, 0.7266], ["O", 0.3502, 0.6771, 0.9606], ["O", 0.897, 0.8155, 0.7399], ["O", 0.33, 0.3212, 0.6683], ["O", 0.8277, 0.6637, 0.6168], ["Sc", 0.8642, 0.1787, 0.7585], ["O", 0.3636, 0.6846, 0.6144], ["Ca", 0.556, 0.0681, 0.7792], ["O", 0.2132, 0.109, 0.8492], ["O", 0.0195, 0.3523, 0.7714], ["O", 0.7697, 0.1846, 0.7988], ["O", 0.2021, 0.5372, 0.6707], ["Sc", 0.4863, 0.841, 0.9361], ["Sc", 0.6782, 0.673, 0.6426], ["Ca", 0.0065, 0.8351, 0.9287], ["O", 0.8578, 0.6266, 0.9037], ["Sc", 0.6696, 0.1644, 0.6411], ["Ca", 0.1817, 0.7839, 0.7986], ["Ca", 0.6606, 0.166, 0.9354], ["O", 0.9932, 0.9904, 0.9607], ["Sc", 0.9994, 0.3297, 0.948], ["O", 0.0831, 0.9287, 0.7926], ["O", 0.1539, 0.7377, 0.8453], ["Sc", 0.8277, 0.9909, 0.9405], ["O", 0.6732, 0.9893, 0.9161], ["O", 0.8098, 0.6704, 0.843], ["Sc", 0.3808, 0.7025, 0.8813], ["Sc", 0.194, 0.3992, 0.7894], ["O", 0.3689, 0.0194, 0.8053], ["O", 0.8729, 0.9107, 0.9076], ["O", 0.1654, 0.0109, 0.6669], ["Ca", 0.479, 0.6876, 0.8099], ["O", 0.0829, 0.8774, 0.8845], ["O", 0.6785, 0.8354, 0.6164], ["O", 0.3193, 0.1652, 0.6168], ["Sc", 0.0446, 0.02, 0.7579], ["Ca", 0.3356, 0.1614, 0.6985], ["Sc", 0.518, 0.8401, 0.639], ["Ca", 0.3416, 0.0021, 0.6422], ["Ca", 0.696, 0.8794, 0.8788], ["O", 0.6853, 0.6882, 0.7918], ["O", 0.2355, 0.6009, 0.8035], ["O", 0.4476, 0.4664, 0.8273], ["O", 0.3701, 0.5162, 0.7688], ["O", 0.8375, 0.8409, 0.6622], ["O", 0.0848, 0.3259, 0.8286], ["Sc", 0.6452, 0.5333, 0.8195], ["Ca", 0.8808, 0.428, 0.7967], ["O", 0.1691, 0.3335, 0.9625], ["O", 0.3632, 0.8324, 0.6643], ["O", 0.4951, 0.9909, 0.9614], ["O", 0.0035, 0.4992, 0.617], ["O", 0.9888, 0.1416, 0.6664], ["Sc", 0.8403, 0.0039, 0.6386], ["Ca", 0.2664, 0.3402, 0.8571], ["O", 0.8375, 0.1587, 0.9637], ["O", 0.6652, 0.4187, 0.7905], ["O", 0.521, 0.8485, 0.774], ["O", 0.5101, 0.6789, 0.664], ["Ca", 0.8276, 0.4899, 0.6404], ["O", 0.8558, 0.6788, 0.9613], ["Ca", 0.0089, 0.8468, 0.6357], ["O", 0.1771, 0.8374, 0.615], ["Ca", 0.0956, 0.7787, 0.7342], ["O", 0.6691, 0.316, 0.616], ["O", 0.9349, 0.4713, 0.8484], ["O", 0.6797, 0.0041, 0.6611], ["Ca", 0.9843, 0.9686, 0.6962], ["O", 0.9132, 0.0715, 0.7309], ["Ca", 0.7861, 0.6052, 0.7599], ["Ca", 0.3423, 0.4973, 0.9379], ["Sc", 0.3802, 0.687, 0.7519], ["O", 0.9881, 0.6349, 0.772], ["Sc", 0.3526, 0.6963, 0.691], ["Ca", 0.9751, 0.3159, 0.8782], ["O", 0.0068, 0.0208, 0.6157], ["O", 0.833, 0.1666, 0.6175], ["O", 0.8181, 0.3119, 0.6692], ["O", 0.0148, 0.4971, 0.9644], ["Ca", 0.8483, 0.4957, 0.9383], ["Ca", 0.3413, 0.5, 0.6391], ["Ca", 0.6778, 0.6571, 0.9332], ["Sc", 0.1711, 0.1719, 0.6427], ["Ca", 0.5057, 0.5165, 0.6968], ["O", 0.2131, 0.5119, 0.8741], ["Ca", 0.6695, 0.3227, 0.7008], ["Ca", 0.2859, 0.9376, 0.8665], ["O", 0.6685, 0.8328, 0.9607], ["Sc", 0.1352, 0.5485, 0.8398], ["O", 0.8896, 0.0283, 0.7851], ["O", 0.5259, 0.5189, 0.6163], ["O", 0.7194, 0.1851, 0.7357], ["O", 0.5015, 0.6796, 0.9094]]}, "structure_after_r2scan": {"lattice_angstrom": [[9.567, 5.524, 0.0], [-9.567, 5.524, 0.0], [0.0, 0.0, 48.551]], "sites_fractional": [["Ga", 0.9984, 0.4991, 0.5784], ["Ga", 0.1676, 0.8347, 0.5773], ["Ga", 0.0004, 0.004, 0.5774], ["Ga", 0.1644, 0.3311, 0.5789], ["Ga", 0.337, 0.669, 0.5768], ["Ga", 0.3295, 0.1661, 0.5789], ["Ga", 0.5023, 0.5026, 0.5785], ["Ga", 0.6665, 0.8332, 0.5779], ["Ga", 0.5008, 0.0007, 0.5783], ["Ga", 0.665, 0.3307, 0.5779], ["Ga", 0.8303, 0.6658, 0.5783], ["Ga", 0.8323, 0.1679, 0.5788], ["N", 0.1667, 0.6662, 0.5649], ["N", 0.335, 0.0024, 0.565], ["N", 0.1664, 0.1678, 0.5643], ["N", 0.3327, 0.4984, 0.5653], ["N", 0.5026, 0.8362, 0.5643], ["N", 0.4984, 0.333, 0.5655], ["N", 0.6667, 0.6682, 0.5644], ["N", 0.8322, 0.0012, 0.565], ["N", 0.6665, 0.166, 0.5646], ["N", 0.8317, 0.4998, 0.5651], ["N", 0.9984, 0.8341, 0.5653], ["N", 0.9993, 0.333, 0.5652], ["Ga", 0.1664, 0.6663, 0.5246], ["Ga", 0.3341, 0.0008, 0.5248], ["Ga", 0.167, 0.1672, 0.5245], ["Ga", 0.3331, 0.4992, 0.5249], ["Ga", 0.5008, 0.8342, 0.5244], ["Ga", 0.4996, 0.3332, 0.5251], ["Ga", 0.6667, 0.6669, 0.5245], ["Ga", 0.833, 0.0004, 0.5248], ["Ga", 0.6668, 0.1665, 0.5247], ["Ga", 0.8332, 0.5, 0.5248], ["Ga", 0.9994, 0.8333, 0.5248], ["Ga", 1.0, 0.3331, 0.5249], ["N", 0.0, 0.5, 0.5112], ["N", 0.1667, 0.8333, 0.5112], ["N", 0.0, 0.0, 0.5112], ["N", 0.1667, 0.3333, 0.5112], ["N", 0.3333, 0.6667, 0.5112], ["N", 0.3333, 0.1667, 0.5112], ["N", 0.5, 0.5, 0.5112], ["N", 0.6667, 0.8333, 0.5112], ["N", 0.5, 0.0, 0.5112], ["N", 0.6667, 0.3333, 0.5112], ["N", 0.8333, 0.6667, 0.5112], ["N", 0.8333, 0.1667, 0.5112], ["Ga", 0.0, 0.5, 0.4709], ["Ga", 0.1667, 0.8333, 0.4709], ["Ga", 0.0, 0.0, 0.4709], ["Ga", 0.1667, 0.3333, 0.4709], ["Ga", 0.3333, 0.6667, 0.4709], ["Ga", 0.3333, 0.1667, 0.4709], ["Ga", 0.5, 0.5, 0.4709], ["Ga", 0.6667, 0.8333, 0.4709], ["Ga", 0.5, 0.0, 0.4709], ["Ga", 0.6667, 0.3333, 0.4709], ["Ga", 0.8333, 0.6667, 0.4709], ["Ga", 0.8333, 0.1667, 0.4709], ["N", 0.1667, 0.6667, 0.4577], ["N", 0.3333, 1.0, 0.4577], ["N", 0.1667, 0.1667, 0.4577], ["N", 0.3333, 0.5, 0.4577], ["N", 0.5, 0.8333, 0.4577], ["N", 0.5, 0.3333, 0.4577], ["N", 0.6667, 0.6667, 0.4577], ["N", 0.8333, 1.0, 0.4577], ["N", 0.6667, 0.1667, 0.4577], ["N", 0.8333, 0.5, 0.4577], ["N", 0.0, 0.8333, 0.4577], ["N", 1.0, 0.3333, 0.4577], ["Ga", 0.1667, 0.6667, 0.4174], ["Ga", 0.3333, 1.0, 0.4174], ["Ga", 0.1667, 0.1667, 0.4174], ["Ga", 0.3333, 0.5, 0.4174], ["Ga", 0.5, 0.8333, 0.4174], ["Ga", 0.5, 0.3333, 0.4174], ["Ga", 0.6667, 0.6667, 0.4174], ["Ga", 0.8333, 1.0, 0.4174], ["Ga", 0.6667, 0.1667, 0.4174], ["Ga", 0.8333, 0.5, 0.4174], ["Ga", 0.0, 0.8333, 0.4174], ["Ga", 1.0, 0.3333, 0.4174], ["N", 0.0, 0.5, 0.4042], ["N", 0.1667, 0.8333, 0.4042], ["N", 0.0, 0.0, 0.4042], ["N", 0.1667, 0.3333, 0.4042], ["N", 0.3333, 0.6667, 0.4042], ["N", 0.3333, 0.1667, 0.4042], ["N", 0.5, 0.5, 0.4042], ["N", 0.6667, 0.8333, 0.4042], ["N", 0.5, 0.0, 0.4042], ["N", 0.6667, 0.3333, 0.4042], ["N", 0.8333, 0.6667, 0.4042], ["N", 0.8333, 0.1667, 0.4042], ["Ga", 0.0, 0.5, 0.3639], ["Ga", 0.1667, 0.8333, 0.3639], ["Ga", 0.0, 0.0, 0.3639], ["Ga", 0.1667, 0.3333, 0.3639], ["Ga", 0.3333, 0.6667, 0.3639], ["Ga", 0.3333, 0.1667, 0.3639], ["Ga", 0.5, 0.5, 0.3639], ["Ga", 0.6667, 0.8333, 0.3639], ["Ga", 0.5, 0.0, 0.3639], ["Ga", 0.6667, 0.3333, 0.3639], ["Ga", 0.8333, 0.6667, 0.3639], ["Ga", 0.8333, 0.1667, 0.3639], ["N", 0.1667, 0.6667, 0.3507], ["N", 0.3333, 1.0, 0.3507], ["N", 0.1667, 0.1667, 0.3507], ["N", 0.3333, 0.5, 0.3507], ["N", 0.5, 0.8333, 0.3507], ["N", 0.5, 0.3333, 0.3507], ["N", 0.6667, 0.6667, 0.3507], ["N", 0.8333, 1.0, 0.3507], ["N", 0.6667, 0.1667, 0.3507], ["N", 0.8333, 0.5, 0.3507], ["N", 0.0, 0.8333, 0.3507], ["N", 1.0, 0.3333, 0.3507], ["H", 0.3333, 1.0, 0.3297], ["H", 0.1667, 0.1667, 0.3297], ["H", 0.3333, 0.5, 0.3297], ["H", 0.5, 0.8333, 0.3297], ["H", 0.6667, 0.6667, 0.3297], ["H", 0.6667, 0.1667, 0.3297], ["H", 0.8333, 0.5, 0.3297], ["H", 0.0, 0.8333, 0.3297], ["H", 1.0, 0.3333, 0.3297], ["Ga", 0.0008, 0.4964, 0.9994], ["Ga", 0.1653, 0.8313, 0.0073], ["Ga", 0.9972, 0.9984, 0.9968], ["Ga", 0.1673, 0.3346, 0.9984], ["Ga", 0.3366, 0.6687, 0.9981], ["Ga", 0.3343, 0.1696, 0.0064], ["Ga", 0.5012, 0.5012, 0.9973], ["Ga", 0.6646, 0.8311, 0.9984], ["Ga", 0.5025, 0.9988, 0.9987], ["Ga", 0.6664, 0.333, 0.9989], ["Ga", 0.833, 0.666, 0.9986], ["Ga", 0.8333, 0.1652, 0.0005], ["N", 0.1681, 0.6656, 0.013], ["N", 0.3345, 0.0006, 0.0131], ["N", 0.1641, 0.1646, 0.0122], ["N", 0.3337, 0.5005, 0.0123], ["N", 0.5006, 0.8335, 0.0131], ["N", 0.5007, 0.3355, 0.0133], ["N", 0.6672, 0.6665, 0.0125], ["N", 0.8329, 0.9974, 0.0126], ["N", 0.6661, 0.1656, 0.013], ["N", 0.8353, 0.5004, 0.0128], ["N", 0.0002, 0.8352, 0.013], ["N", 0.0008, 0.3311, 0.0135], ["Ga", 0.167, 0.6637, 0.0538], ["Ga", 0.3356, 0.0004, 0.0547], ["Ga", 0.1637, 0.1665, 0.0534], ["Ga", 0.3338, 0.5001, 0.0524], ["Ga", 0.5006, 0.8329, 0.0529], ["Ga", 0.5026, 0.3366, 0.0538], ["Ga", 0.6663, 0.6669, 0.0525], ["Ga", 0.8325, 0.9992, 0.0527], ["Ga", 0.6671, 0.1668, 0.053], ["Ga", 0.8337, 0.5002, 0.0527], ["Ga", 0.9972, 0.8335, 0.0537], ["Ga", 0.9999, 0.3327, 0.0533], ["N", 0.0, 0.5, 0.0667], ["N", 0.1667, 0.8333, 0.0667], ["N", 0.0, 0.0, 0.0667], ["N", 0.1667, 0.3333, 0.0667], ["N", 0.3333, 0.6667, 0.0667], ["N", 0.3333, 0.1667, 0.0667], ["N", 0.5, 0.5, 0.0667], ["N", 0.6667, 0.8333, 0.0667], ["N", 0.5, 0.0, 0.0667], ["N", 0.6667, 0.3333, 0.0667], ["N", 0.8333, 0.6667, 0.0667], ["N", 0.8333, 0.1667, 0.0667], ["Ga", 0.0, 0.5, 0.107], ["Ga", 0.1667, 0.8333, 0.107], ["Ga", 0.0, 0.0, 0.107], ["Ga", 0.1667, 0.3333, 0.107], ["Ga", 0.3333, 0.6667, 0.107], ["Ga", 0.3333, 0.1667, 0.107], ["Ga", 0.5, 0.5, 0.107], ["Ga", 0.6667, 0.8333, 0.107], ["Ga", 0.5, 0.0, 0.107], ["Ga", 0.6667, 0.3333, 0.107], ["Ga", 0.8333, 0.6667, 0.107], ["Ga", 0.8333, 0.1667, 0.107], ["N", 0.1667, 0.6667, 0.1202], ["N", 0.3333, 1.0, 0.1202], ["N", 0.1667, 0.1667, 0.1202], ["N", 0.3333, 0.5, 0.1202], ["N", 0.5, 0.8333, 0.1202], ["N", 0.5, 0.3333, 0.1202], ["N", 0.6667, 0.6667, 0.1202], ["N", 0.8333, 1.0, 0.1202], ["N", 0.6667, 0.1667, 0.1202], ["N", 0.8333, 0.5, 0.1202], ["N", 0.0, 0.8333, 0.1202], ["N", 1.0, 0.3333, 0.1202], ["Ga", 0.1667, 0.6667, 0.1605], ["Ga", 0.3333, 1.0, 0.1605], ["Ga", 0.1667, 0.1667, 0.1605], ["Ga", 0.3333, 0.5, 0.1605], ["Ga", 0.5, 0.8333, 0.1605], ["Ga", 0.5, 0.3333, 0.1605], ["Ga", 0.6667, 0.6667, 0.1605], ["Ga", 0.8333, 1.0, 0.1605], ["Ga", 0.6667, 0.1667, 0.1605], ["Ga", 0.8333, 0.5, 0.1605], ["Ga", 0.0, 0.8333, 0.1605], ["Ga", 1.0, 0.3333, 0.1605], ["N", 0.0, 0.5, 0.1737], ["N", 0.1667, 0.8333, 0.1737], ["N", 0.0, 0.0, 0.1737], ["N", 0.1667, 0.3333, 0.1737], ["N", 0.3333, 0.6667, 0.1737], ["N", 0.3333, 0.1667, 0.1737], ["N", 0.5, 0.5, 0.1737], ["N", 0.6667, 0.8333, 0.1737], ["N", 0.5, 0.0, 0.1737], ["N", 0.6667, 0.3333, 0.1737], ["N", 0.8333, 0.6667, 0.1737], ["N", 0.8333, 0.1667, 0.1737], ["Ga", 0.0, 0.5, 0.214], ["Ga", 0.1667, 0.8333, 0.214], ["Ga", 0.0, 0.0, 0.214], ["Ga", 0.1667, 0.3333, 0.214], ["Ga", 0.3333, 0.6667, 0.214], ["Ga", 0.3333, 0.1667, 0.214], ["Ga", 0.5, 0.5, 0.214], ["Ga", 0.6667, 0.8333, 0.214], ["Ga", 0.5, 0.0, 0.214], ["Ga", 0.6667, 0.3333, 0.214], ["Ga", 0.8333, 0.6667, 0.214], ["Ga", 0.8333, 0.1667, 0.214], ["N", 0.1667, 0.6667, 0.2272], ["N", 0.3333, 1.0, 0.2272], ["N", 0.1667, 0.1667, 0.2272], ["N", 0.3333, 0.5, 0.2272], ["N", 0.5, 0.8333, 0.2272], ["N", 0.5, 0.3333, 0.2272], ["N", 0.6667, 0.6667, 0.2272], ["N", 0.8333, 1.0, 0.2272], ["N", 0.6667, 0.1667, 0.2272], ["N", 0.8333, 0.5, 0.2272], ["N", 0.0, 0.8333, 0.2272], ["N", 1.0, 0.3333, 0.2272], ["H", 0.3333, 1.0, 0.2482], ["H", 0.1667, 0.1667, 0.2482], ["H", 0.3333, 0.5, 0.2482], ["H", 0.5, 0.8333, 0.2482], ["H", 0.6667, 0.6667, 0.2482], ["H", 0.6667, 0.1667, 0.2482], ["H", 0.8333, 0.5, 0.2482], ["H", 0.0, 0.8333, 0.2482], ["H", 1.0, 0.3333, 0.2482], ["O", 0.1841, 0.1925, 0.7859], ["Ca", 0.1801, 0.6701, 0.6355], ["Ca", 0.672, 0.8159, 0.7537], ["Sc", 0.8852, 0.1338, 0.8159], ["Ca", 0.0044, 0.3411, 0.6453], ["O", 0.5077, 0.9998, 0.6168], ["O", 0.4994, 0.354, 0.7261], ["O", 0.1437, 0.0041, 0.7322], ["Sc", 0.991, 0.0101, 0.8789], ["O", 0.4755, 0.7876, 0.85], ["O", 0.1594, 0.3214, 0.617], ["Ca", 0.8151, 0.1442, 0.6954], ["O", 0.858, 0.3257, 0.9156], ["O", 0.8494, 0.9985, 0.8489], ["Sc", 0.91, 0.64, 0.8695], ["Ca", 0.4952, 0.3318, 0.6401], ["Ca", 0.4095, 0.3414, 0.7674], ["O", 0.6618, 0.5136, 0.6686], ["O", 0.5077, 0.1722, 0.6693], ["Sc", 0.2, 0.0699, 0.815], ["O", 0.4717, 0.6776, 0.7234], ["O", 0.5023, 0.5036, 0.9602], ["O", 0.6566, 0.3294, 0.9623], ["O", 0.3505, 0.8483, 0.9035], ["O", 0.0267, 0.1842, 0.8993], ["Ca", 0.8324, 0.8248, 0.816], ["O", 0.2269, 0.7032, 0.7269], ["O", 0.3442, 0.6821, 0.9608], ["O", 0.8661, 0.7924, 0.7439], ["O", 0.3216, 0.3185, 0.6686], ["O", 0.8204, 0.6637, 0.6166], ["Sc", 0.826, 0.1566, 0.7592], ["O", 0.3578, 0.6839, 0.6144], ["Ca", 0.5074, 0.0029, 0.8], ["O", 0.1743, 0.1, 0.8543], ["O", 0.9774, 0.2956, 0.7822], ["O", 0.7269, 0.1557, 0.8043], ["O", 0.1885, 0.5317, 0.6696], ["Sc", 0.4762, 0.8439, 0.9359], ["Sc", 0.6698, 0.6707, 0.6429], ["Ca", 0.9895, 0.8258, 0.9292], ["O", 0.8243, 0.6079, 0.9053], ["Sc", 0.661, 0.1628, 0.6412], ["Ca", 0.1294, 0.746, 0.8063], ["Ca", 0.6505, 0.167, 0.9365], ["O", 0.9851, 0.9862, 0.9595], ["Sc", 0.9958, 0.3204, 0.9416], ["O", 0.0451, 0.9051, 0.7965], ["O", 0.119, 0.703, 0.8524], ["Sc", 0.8193, 0.9907, 0.9392], ["O", 0.6646, 0.9959, 0.9145], ["O", 0.7677, 0.6397, 0.8437], ["Sc", 0.3521, 0.6989, 0.8819], ["Sc", 0.17, 0.3771, 0.7966], ["O", 0.3141, 0.9782, 0.8186], ["O", 0.8351, 0.8799, 0.9082], ["O", 0.1557, 0.0093, 0.6675], ["Ca", 0.4346, 0.6587, 0.8121], ["O", 0.0401, 0.8554, 0.8837], ["O", 0.67, 0.8339, 0.6166], ["O", 0.3124, 0.1635, 0.6169], ["Sc", 0.0111, 0.0016, 0.7605], ["Ca", 0.3206, 0.153, 0.6995], ["Sc", 0.5097, 0.838, 0.6402], ["Ca", 0.3327, 0.9993, 0.643], ["Ca", 0.6615, 0.8625, 0.8792], ["O", 0.6397, 0.6577, 0.7931], ["O", 0.1933, 0.5695, 0.8097], ["O", 0.3944, 0.4384, 0.8287], ["O", 0.3245, 0.4892, 0.7705], ["O", 0.8296, 0.8394, 0.6622], ["O", 0.0545, 0.3004, 0.8356], ["Sc", 0.5973, 0.5057, 0.8215], ["Ca", 0.8342, 0.3967, 0.8021], ["O", 0.1622, 0.3301, 0.9609], ["O", 0.3511, 0.8272, 0.6648], ["O", 0.4866, 0.9922, 0.9616], ["O", 0.9955, 0.4978, 0.6163], ["O", 0.9821, 0.1408, 0.6664], ["Sc", 0.8323, 0.0023, 0.6387], ["Ca", 0.2286, 0.3228, 0.8639], ["O", 0.8377, 0.1627, 0.962], ["O", 0.6211, 0.392, 0.7936], ["O", 0.4762, 0.8181, 0.7765], ["O", 0.4996, 0.6753, 0.6647], ["Ca", 0.8195, 0.4888, 0.6401], ["O", 0.8486, 0.6764, 0.9616], ["Ca", 0.0012, 0.8454, 0.6362], ["O", 0.1696, 0.8381, 0.6149], ["Ca", 0.0687, 0.7655, 0.7402], ["O", 0.6606, 0.3144, 0.6159], ["O", 0.8904, 0.4386, 0.85], ["O", 0.6736, 0.0045, 0.6614], ["Ca", 0.9707, 0.964, 0.697], ["O", 0.8906, 0.0594, 0.7325], ["Ca", 0.7498, 0.5747, 0.7627], ["Ca", 0.3343, 0.5049, 0.9385], ["Sc", 0.3414, 0.6607, 0.7523], ["O", 0.9514, 0.6062, 0.7766], ["Sc", 0.3305, 0.6867, 0.6916], ["Ca", 0.8861, 0.25, 0.8777], ["O", 0.9992, 0.0184, 0.6156], ["O", 0.8247, 0.1635, 0.6171], ["O", 0.8088, 0.3125, 0.668], ["O", 0.0108, 0.4827, 0.9622], ["Ca", 0.838, 0.4902, 0.9401], ["Ca", 0.3336, 0.4987, 0.639], ["Ca", 0.6695, 0.6577, 0.9328], ["Sc", 0.1636, 0.1704, 0.643], ["Ca", 0.4912, 0.5095, 0.6968], ["O", 0.1965, 0.4987, 0.8798], ["Ca", 0.6604, 0.3228, 0.7004], ["Ca", 0.2512, 0.9219, 0.8685], ["O", 0.6601, 0.8366, 0.9601], ["Sc", 0.0943, 0.5116, 0.8465], ["O", 0.8383, 0.992, 0.7855], ["O", 0.5183, 0.5165, 0.6163], ["O", 0.7399, 0.2175, 0.7322], ["O", 0.4862, 0.6858, 0.9084]]}, "definitions": "The barrier for holes is the channel's valence edge less the insulator's, and that for electrons is the insulator's conduction edge less the channel's. By our own rule, the glass's valence edge passes over one filled level for every 20 anions, which in oxides usually puts it 0.2 to 0.7 eV under the highest, and with nitrogen can put it further. Its conduction edge passes over up to as many empty levels that are spread over fewer than ten atoms.", "run_times": ["r²SCAN and HSE06 on the channel's crystal (4 atoms): 11 s on 16 vCPUs (Intel Xeon).", "melt, quench and vibrations of the glass with PET-MAD, 6 runs (110 atoms): 2,380 to 2,466 s each on 4 vCPUs (AMD EPYC).", "r²SCAN relaxation of the glass in the DFT code, 6 runs (110 atoms): 155 to 842 s each on 16 vCPUs (Intel Xeon).", "levels of the glass in the DFT code, once with HSE06 and twice with dielectric-dependent PBE0, 6 runs (110 atoms): 459 to 2,198 s each on 16 vCPUs (Intel Xeon).", "melt and quench of the insulator on the channel with PET-MAD, 10 runs (287 atoms): 1,112 to 1,714 s each on 16 vCPUs (AMD EPYC, Intel Xeon).", "r²SCAN relaxation of the stack in the DFT code, 10 runs (377 atoms): 511 to 2,278 s each on 16 vCPUs (Intel Xeon)."]}